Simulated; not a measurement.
{"formula": "Rb2Bi2USe6", "space_group": "C2/m", "property": "magnetic ordering temperature, exchange couplings and magnons", "method": {"name": "r²SCAN+rVV10 fit to collinear orders' energies, with a classical Monte Carlo", "program": "The DFT code and UppASD 6.0.2", "known_error": "Our tests had too few crystals with such spins to give its error."}, "notes": ["These values belong to the calculated collinear order, which may well not be the real one, and another order would have others.", "The couplings are from the energies of collinear orders, with the relaxed crystal held. 10 runs were made, in cells of up to 22 atoms. The k-meshes have 12 to 18 points.", "The Curie–Weiss temperature is much rougher than an ordering temperature, and can have the wrong sign where couplings compete.", "With the same couplings, quantum spins S would have mean-field and Curie–Weiss temperatures (S + 1)/S times as large as these classical ones.", "The remaining notes are on the crystal's structure and ground state.", "A partly filled 5f shell has several states in r²SCAN, and a calculation can end in one that is up to 0.1 eV per atom above the lowest, with another gap and another ranking of the magnetic orders.", "The ground state's moments on uranium are the spins alone, without the orbital moments that spin–orbit coupling brings. The real moments on uranium, and their order, may be quite different, or they may vanish.", "r²SCAN puts the filled 5f levels of uranium too high and the empty ones too low, so the real gap may be much wider than r²SCAN's.", "The ground state's band edges weren't searched for again with spin–orbit coupling, so its gap with that may be too wide. The ground state's two gaps alone don't show whether spin–orbit coupling has inverted the bands.", "With spin–orbit coupling a gap in r²SCAN+rVV10 is usually too narrow, unless the bands are inverted, so it needn't be nearer the real one than the gap without.", "r²SCAN+rVV10 can choose the wrong magnetic order, or give one to a crystal that really has none."], "caution": "Some of these results are doubtful; see the notes after them.", "structure": {"cell": {"a": 7.323, "b": 12.612, "c": 8.44, "beta": 107.31}, "sites": [["Rb", "4g", 0, 0.1699, 0], ["Bi", "4h", 0, 0.3308, 0.5], ["U", "2c", 0, 0, 0.5], ["Se", "4i", 0.2547, 0, 0.3032], ["Se", "8j", 0.2331, 0.1616, 0.7004]], "relaxed_in": "r²SCAN+rVV10", "starting_structure": "a calculated one from the Alexandria database"}, "values": {"neel_temperature_K": null}, "ground_state": {"method": "r²SCAN+rVV10", "program": "dft", "energy_above_hull_meV_per_atom": 0, "magnetic_order": "antiferromagnetic"}, "notes_on_the_results": {"notes": ["Because of the f moments of U, none of the figures below is given as a value.", "They are fitted to E = −Σ J e·e over pairs of unit vectors, so a positive J favours parallel spins. There are 4 couplings, out to 9.4 Å, which take in those of longer bonds. Of the couplings, 1 is too small to tell from none, and taken as none. The fit misses the energies by 0.01 meV per spin, where those energies span 0.67 meV per spin. The spins are U 2.0 μB, by the orders' net moments. Spin–orbit coupling is left out, and the functional describes the f moments of U badly, so what follows may be far from the truth.", "The chief couplings in meV, each with the first atom's number of such neighbours and how their spins lie: U–U −0.16 (4 at 7.29 Å, opposed), −0.15 (2 at 7.32 Å, parallel), −0.02 (2 at 8.44 Å, parallel).", "All of one atom's couplings add up to: U +0.29 meV. In such a sum each counts as positive where it favours this order. In the model, parallel spins lie 0.63 meV per spin above this order, with the structure held.", "Cooled in UppASD, the model ends in a spiral or canted state, 0.11 meV per spin below this order. That gain is 42.3% of the cooled state's energy. In that state the U–U pairs at 7.29 Å that are opposed in this order have a mean cosine of −0.50, and the U–U pairs at 7.32 Å that are parallel in this order have a mean cosine of −0.50.", "In a classical Monte Carlo (UppASD) the cooled state orders at 0.86 K, against 1.9 K in mean field. That state isn't the collinear order that was calculated. The Curie–Weiss temperature is −3.8 K for these classical spins.", "The remaining notes are on the crystal's structure and ground state.", "The spins lie 7.3 Å or more apart and hardly couple, so they would be paramagnetic at all but the lowest temperatures."]}, "run_times": {"this_property": ["r²SCAN+rVV10 single point, 10 runs (22 atoms, spin-polarised): from 9 s (12 k-points) to 53 s (18 k-points) on 16 vCPUs, summing to 4.8 min.", "UppASD, classical Heisenberg Monte Carlo temperature scan with the model's ground state (2 spins and 8 couplings per cell, supercells of some thousands of spins): 19 s on 16 vCPUs (AMD EPYC).", "Together these used 82 vCPU-minutes."]}}